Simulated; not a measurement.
{"formula": "C12H8CuN4O2", "space_group": "P2_1", "property": "one free layer's structure and bands, and the energy to peel it off the crystal", "method": {"name": "r²SCAN+rVV10, with HSE06 for the gap that is marked so", "program": "dft", "known_error": "Layers with moments or a Hubbard U are all but untested against measurement, and in our tests of r²SCAN+rVV10 on others its exfoliation energies lay within the wide scatter of measurements for three crystals and 35% under the one measurement for a fourth, the gaps of 11 monolayers were on average a fifth narrower than tunnelling spectra give on a substrate (which itself narrows them), and the ionisation energies of three dichalcogenides were within 0.15 eV of the usual values on a substrate, so that with the narrow gaps their affinities came out 0.4 to 0.6 eV too large, while wide-gap BN's ionisation energy was 1.5 eV too small. Those tests were all without HSE06."}, "notes": ["The layer's values leave out spin–orbit coupling.", "The free layer keeps the order of spins that it has within the crystal, and no other was tried.", "The shortest contact between the crystal's layers is N–H.", "The layer was relaxed with about 14 Å of vacuum between its images, keeping its symmetry, and wasn't tested for distortions or unstable vibrations. Its cell is converged to about 0.3% by its stress, with any steps made between relaxations in fixed cells.", "The space group and the ground state are the bulk crystal's, as are the sizes of the errors in the later notes, though their warnings about the method hold for the layer too.", "The remaining notes are on the crystal's structure and ground state.", "r²SCAN makes azides too stable beside N₂. So an azide can seem stable though the real one would release energy by giving off N₂.", "r²SCAN binds monovalent Cu in oxides too weakly against divalent Cu and the metal, by about 0.1 eV for each Cu atom in our test against measurement. So it makes Cu₂O unstable against CuO and Cu, though the real one is stable.", "Without a U, the gap in r²SCAN+rVV10 of a compound with moments on an open d shell can be several times too narrow.", "r²SCAN+rVV10 can choose the wrong magnetic order, or give one to a crystal that really has none."], "caution": "Some of these results are doubtful; see the notes after them.", "structure": {"free_layer": {"layer_group_in_its_standard_setting": "p2_111", "cell": {"a": 6.16, "b": 11.422, "gamma": 90.0}, "columns": ["element", "x", "y", "height_Å", "moment_within_its_sphere_μB"], "atoms": [["Cu", 0.5229, 0.006, -0.094, 0.62], ["Cu", 0.0229, 0.994, 0.094, 0.62], ["C", 0.1599, 0.1498, -3.738, 0.0], ["C", 0.1575, 0.2693, -3.5, 0.0], ["C", 0.2506, 0.0761, -2.786, 0.0], ["C", 0.2478, 0.3127, -2.319, 0.0], ["C", 0.0855, 0.5134, -2.311, 0.0], ["C", 0.2588, 0.4385, -2.013, 0.0], ["C", 0.095, 0.6311, -1.985, 0.0], ["C", 0.3306, 0.2311, -1.414, 0.0], ["C", 0.4442, 0.4854, -1.402, 0.0], ["C", 0.2811, 0.6771, -1.383, 0.01], ["C", 0.4564, 0.6037, -1.11, 0.0], ["C", 0.2891, 0.8031, -0.997, 0.0], ["C", 0.7891, 0.1969, 0.997, 0.0], ["C", 0.9564, 0.3963, 1.11, 0.0], ["C", 0.7811, 0.3229, 1.383, 0.01], ["C", 0.9442, 0.5146, 1.402, 0.0], ["C", 0.8306, 0.7689, 1.414, 0.0], ["C", 0.595, 0.3689, 1.985, 0.0], ["C", 0.7588, 0.5615, 2.013, 0.0], ["C", 0.5855, 0.4866, 2.311, 0.0], ["C", 0.7478, 0.6873, 2.319, 0.0], ["C", 0.7506, 0.9239, 2.786, 0.0], ["C", 0.6575, 0.7307, 3.5, 0.0], ["C", 0.6599, 0.8502, 3.738, 0.0], ["O", 0.1083, 0.8549, -0.912, 0.04], ["O", 0.4731, 0.8479, -0.789, 0.05], ["O", 0.9731, 0.1521, 0.789, 0.05], ["O", 0.6083, 0.1451, 0.912, 0.04], ["N", 0.7872, 0.9197, -3.297, 0.06], ["N", 0.7868, 0.9661, -2.284, -0.01], ["N", 0.3319, 0.1159, -1.633, 0.0], ["N", 0.787, 0.0189, -1.233, 0.06], ["N", 0.287, 0.9811, 1.233, 0.06], ["N", 0.8319, 0.8841, 1.633, 0.0], ["N", 0.2868, 0.0339, 2.284, -0.01], ["N", 0.2872, 0.0803, 3.297, 0.06], ["H", 0.093, 0.1132, -4.647, 0.0], ["H", 0.091, 0.3291, -4.236, 0.0], ["H", 0.2559, 0.9822, -2.938, 0.0], ["H", 0.94, 0.4782, -2.771, 0.0], ["H", 0.9595, 0.6887, -2.196, 0.0], ["H", 0.5809, 0.4289, -1.173, 0.0], ["H", 0.6009, 0.6402, -0.657, 0.0], ["H", 0.3963, 0.2589, -0.46, 0.0], ["H", 0.8963, 0.7411, 0.46, 0.0], ["H", 0.1009, 0.3598, 0.657, 0.0], ["H", 0.0809, 0.5711, 1.173, 0.0], ["H", 0.4595, 0.3113, 2.196, 0.0], ["H", 0.44, 0.5218, 2.771, 0.0], ["H", 0.7559, 0.0178, 2.938, 0.0], ["H", 0.591, 0.6709, 4.236, 0.0], ["H", 0.593, 0.8868, 4.647, 0.0]], "relaxed_in": "r²SCAN+rVV10"}, "bulk_crystal": {"cell": {"a": 8.358, "b": 6.27, "c": 11.516, "beta": 109.5}, "sites": [["Cu", "2a", 0.0126, -0.004, 0.0105], ["C", "2a", 0.1295, 0.2279, 0.8386], ["C", "2a", 0.1264, 0.0689, 0.6387], ["C", "2a", 0.1582, 0.081, 0.5281], ["C", "2a", 0.1721, 0.2364, 0.7229], ["C", "2a", 0.1688, 0.1762, 0.2772], ["C", "2a", 0.2399, 0.2595, 0.5007], ["C", "2a", 0.2533, 0.4153, 0.6964], ["C", "2a", 0.2765, 0.2719, 0.3843], ["C", "2a", 0.2878, 0.4253, 0.587], ["C", "2a", 0.3381, 0.2721, 0.1645], ["C", "2a", 0.4189, 0.3783, 0.3754], ["C", "2a", 0.4499, 0.3784, 0.2645], ["O", "2a", 0.1029, 0.047, 0.8763], ["O", "2a", 0.1222, 0.4053, 0.8886], ["N", "2a", 0.1531, 0.7319, 0.0542], ["N", "2a", 0.1982, 0.1757, 0.1703], ["N", "2a", 0.2894, 0.7326, 0.0388], ["N", "2a", 0.4207, 0.7326, 0.0283], ["H", "2a", 0.0664, 0.9292, 0.6611], ["H", "2a", 0.0519, 0.0996, 0.2759], ["H", "2a", 0.1224, 0.9485, 0.464], ["H", "2a", 0.2891, 0.5447, 0.7625], ["H", "2a", 0.3495, 0.5657, 0.5671], ["H", "2a", 0.3604, 0.2656, 0.0771], ["H", "2a", 0.4403, 0.9579, 0.7452], ["H", "2a", 0.5069, 0.4557, 0.4556]], "relaxed_in": "r²SCAN+rVV10", "starting_structure": "a measured one from the Crystallography Open Database"}}, "values": {"exfoliation_energy_meV_per_Å2": 12.1, "exfoliation_energy_meV_per_atom": 16, "layer_band_gap_eV": 1.38, "layer_gap_is_direct": true, "layer_valence_top_at": "Γ", "layer_conduction_bottom_at": "Γ", "layer_band_gap_hse06_eV": 3.34, "layer_ionisation_energy_eV": 5.2, "layer_electron_affinity_eV": 3.82, "layer_magnetic_order": "ferromagnetic", "layer_net_moment_μB_per_formula_unit": 1.0, "layer_thickness_between_outermost_nuclei_Å": 9.29, "layer_strain_when_freed_percent": {"least": -1.8, "greatest": -0.8}, "layer_spacing_in_the_crystal_Å": 7.88, "shortest_contact_between_layers_Å": 2.52}, "ground_state": {"method": "r²SCAN+rVV10", "program": "dft", "energy_above_hull_meV_per_atom": 289, "magnetic_order": "ferromagnetic", "kind_of_order_is_decided_in_this_method": false}, "notes_on_the_results": {"notes": ["Where the edges lie is less sure than the gap, since other valleys may come close.", "In HSE06, by the DFT code, at the same positions and without spin–orbit coupling, the layer's gap is 3.34 eV. The crystal's gap in HSE06 is 3.15 eV.", "The remaining notes are on the crystal's structure and ground state.", "The magnetic order is undecided, since the lowest states are too close to rank with confidence.", "The gap depends on the order: in r²SCAN+rVV10 and on the same k-points, another state, with opposed spins and no net moment, has a gap that is 0.09 eV wider."]}, "run_times": {"this_property": ["r²SCAN+rVV10 single point, 13 runs (54 atoms, spin-polarised): from 27 s (8 k-points, cell with vacuum) to 53 s (32 k-points) on 16 vCPUs, summing to 7.3 min.", "r²SCAN+rVV10 relaxation in a fixed cell, 6 runs (54 atoms, spin-polarised): from 62 s (32 k-points, 8 steps) to 98 s (32 k-points, 10 steps) on 16 vCPUs, summing to 8.3 min.", "r²SCAN+rVV10 single point with band energies, 2 runs (54 atoms, 8 k-points, spin-polarised, cell with vacuum): 46 s (bands at 10 k-points) and 2.0 min (bands at 44 k-points) on 16 vCPUs (AMD EPYC).", "HSE06 single point with band energies (54 atoms, 4 k-points, bands at 1 k-point, spin-polarised, cell with vacuum): 2.5 min on 32 vCPUs (Intel Xeon).", "HSE06 single point with band energies (54 atoms, 12 k-points, bands at 1 k-point, spin-polarised): 61 s on 16 vCPUs (AMD EPYC).", "Together these used 6.5 vCPU-hours."]}}